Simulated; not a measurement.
{"formula": "Cs3ZnBr5", "space_group": "I4/mcm", "property": "infrared spectrum", "method": {"name": "r²SCAN+rVV10, from the harmonic vibrations at Γ and the Born charges, with the response to a field in r²SCAN", "program": "dft", "known_error": "In our tests of r²SCAN on 200 measured infrared and Raman lines of 41 crystals, half of the frequencies were within 1.6% and nine in ten within 7%, soft ones worst, but no intensity was compared with a measurement."}, "notes": ["By symmetry, the optical modes are 3A1g + 2B1g + 4B2g + 6Eg, seen in Raman spectra alone; 5A2u + 8Eu, seen in infrared spectra alone; and 2A1u + 3A2g + 3B1u + B2u, seen in neither.", "Only a few kinds of bond are examined in naming a mode's motion, so it may also stretch others.", "The lines are at their harmonic, transverse frequencies. Stability away from Γ wasn't calculated. Intensities are areas, averaged over directions and for a mole of the formula as it's written. A relative one has the largest as 100, and is null where symmetry forbids the line. Brackets give the direction of the field that is absorbed. Only the main shares of the kinetic energy are given.", "The remaining notes are on the crystal's structure and ground state.", "The gap of a halide in r²SCAN+rVV10 is typically 25 to 35% too narrow, by our tests."], "values": {"infrared_active_lines": 13, "strongest_line_cm-1": 215, "its_intensity_km_per_mol": 172, "total_intensity_km_per_mol": 523, "highest_polar_longitudinal_frequency_cm-1": 231, "lines": [{"frequency_cm-1": 22, "symmetry": "Eg", "relative_intensity": null, "raman_active": true, "kinetic_energy": "Br 52%, Cs 35%"}, {"frequency_cm-1": 33, "symmetry": "Eu (⊥ c)", "relative_intensity": 0, "raman_active": false, "kinetic_energy": "Br 65%, Cs 34%", "motion": "turns ZnBr₄ groups"}, {"frequency_cm-1": 41, "symmetry": "B2g", "relative_intensity": null, "raman_active": true, "kinetic_energy": "Br 52%, Cs 32%, Zn 16%", "motion": "shifts ZnBr₄ groups"}, {"frequency_cm-1": 42, "symmetry": "A2g", "relative_intensity": null, "raman_active": false, "kinetic_energy": "Br 96%", "motion": "turns ZnBr₄ groups"}, {"frequency_cm-1": 42, "symmetry": "Eg", "relative_intensity": null, "raman_active": true, "kinetic_energy": "Cs 96%"}, {"frequency_cm-1": 43, "symmetry": "A2u (∥ c)", "relative_intensity": 0, "raman_active": false, "kinetic_energy": "Cs 61%, Br 33%"}, {"frequency_cm-1": 44, "symmetry": "Eu (⊥ c)", "relative_intensity": 8, "raman_active": false, "kinetic_energy": "Cs 94%"}, {"frequency_cm-1": 45, "symmetry": "B2u", "relative_intensity": null, "raman_active": false, "kinetic_energy": "Br 100%", "motion": "turns ZnBr₄ groups"}, {"frequency_cm-1": 45, "symmetry": "B1u", "relative_intensity": null, "raman_active": false, "kinetic_energy": "Cs 73%, Br 27%"}, {"frequency_cm-1": 45, "symmetry": "A2g", "relative_intensity": null, "raman_active": false, "kinetic_energy": "Cs 100%"}, {"frequency_cm-1": 54, "symmetry": "B1g", "relative_intensity": null, "raman_active": true, "kinetic_energy": "Cs 79%, Br 21%"}, {"frequency_cm-1": 54, "symmetry": "Eu (⊥ c)", "relative_intensity": 0, "raman_active": false, "kinetic_energy": "Br 70%, Cs 23%"}, {"frequency_cm-1": 54, "symmetry": "A1u", "relative_intensity": null, "raman_active": false, "kinetic_energy": "Br 100%"}, {"frequency_cm-1": 60, "symmetry": "A2u (∥ c)", "relative_intensity": 18, "raman_active": false, "kinetic_energy": "Br 70%, Cs 30%"}, {"frequency_cm-1": 62, "symmetry": "Eg", "relative_intensity": null, "raman_active": true, "kinetic_energy": "Br 87%", "motion": "turns ZnBr₄ groups"}, {"frequency_cm-1": 63, "symmetry": "A1g", "relative_intensity": null, "raman_active": true, "kinetic_energy": "Cs 90%"}, {"frequency_cm-1": 68, "symmetry": "Eg", "relative_intensity": null, "raman_active": true, "kinetic_energy": "Cs 54%, Br 41%"}, {"frequency_cm-1": 68, "symmetry": "Eu (⊥ c)", "relative_intensity": 44, "raman_active": false, "kinetic_energy": "Cs 56%, Br 42%"}, {"frequency_cm-1": 69, "symmetry": "B1g", "relative_intensity": null, "raman_active": true, "kinetic_energy": "Br 79%, Cs 21%", "motion": "bends ZnBr₄ groups"}, {"frequency_cm-1": 73, "symmetry": "A2g", "relative_intensity": null, "raman_active": false, "kinetic_energy": "Cs 96%"}, {"frequency_cm-1": 73, "symmetry": "A2u (∥ c)", "relative_intensity": 31, "raman_active": false, "kinetic_energy": "Cs 55%, Br 44%"}, {"frequency_cm-1": 74, "symmetry": "A1u", "relative_intensity": null, "raman_active": false, "kinetic_energy": "Br 100%", "motion": "bends ZnBr₄ groups"}, {"frequency_cm-1": 77, "symmetry": "B1u", "relative_intensity": null, "raman_active": false, "kinetic_energy": "Br 73%, Cs 27%", "motion": "bends ZnBr₄ groups"}, {"frequency_cm-1": 81, "symmetry": "Eu (⊥ c)", "relative_intensity": 7, "raman_active": false, "kinetic_energy": "Br 91%"}, {"frequency_cm-1": 84, "symmetry": "B2g", "relative_intensity": null, "raman_active": true, "kinetic_energy": "Cs 66%, Br 31%"}, {"frequency_cm-1": 87, "symmetry": "A1g", "relative_intensity": null, "raman_active": true, "kinetic_energy": "Br 91%", "motion": "bends ZnBr₄ groups"}, {"frequency_cm-1": 90, "symmetry": "Eu (⊥ c)", "relative_intensity": 15, "raman_active": false, "kinetic_energy": "Br 74%, Cs 20%"}, {"frequency_cm-1": 91, "symmetry": "Eg", "relative_intensity": null, "raman_active": true, "kinetic_energy": "Br 76%, Zn 19%", "motion": "bends ZnBr₄ groups"}, {"frequency_cm-1": 92, "symmetry": "Eu (⊥ c)", "relative_intensity": 24, "raman_active": false, "kinetic_energy": "Br 63%, Cs 23%"}, {"frequency_cm-1": 93, "symmetry": "A2u (∥ c)", "relative_intensity": 2, "raman_active": false, "kinetic_energy": "Br 66%, Zn 27%", "motion": "bends ZnBr₄ groups"}, {"frequency_cm-1": 98, "symmetry": "B2g", "relative_intensity": null, "raman_active": true, "kinetic_energy": "Br 75%, Zn 23%", "motion": "bends ZnBr₄ groups"}, {"frequency_cm-1": 181, "symmetry": "A1g", "relative_intensity": null, "raman_active": true, "kinetic_energy": "Br 99%", "motion": "stretches Zn–Br symmetrically"}, {"frequency_cm-1": 182, "symmetry": "B1u", "relative_intensity": null, "raman_active": false, "kinetic_energy": "Br 100%", "motion": "stretches Zn–Br symmetrically"}, {"frequency_cm-1": 215, "symmetry": "Eu (⊥ c)", "relative_intensity": 100, "raman_active": false, "kinetic_energy": "Zn 56%, Br 44%", "motion": "stretches Zn–Br antisymmetrically"}, {"frequency_cm-1": 217, "symmetry": "Eg", "relative_intensity": null, "raman_active": true, "kinetic_energy": "Zn 58%, Br 42%", "motion": "stretches Zn–Br antisymmetrically"}, {"frequency_cm-1": 219, "symmetry": "A2u (∥ c)", "relative_intensity": 57, "raman_active": false, "kinetic_energy": "Zn 59%, Br 41%", "motion": "stretches Zn–Br antisymmetrically"}, {"frequency_cm-1": 220, "symmetry": "B2g", "relative_intensity": null, "raman_active": true, "kinetic_energy": "Zn 58%, Br 42%", "motion": "stretches Zn–Br antisymmetrically"}]}, "structure": {"cell": {"a": 9.485, "c": 15.068}, "sites": [["Cs", "4a", 0, 0, 0.25], ["Cs", "8h", 0.1578, 0.6578, 0], ["Zn", "4b", 0, 0.5, 0.25], ["Br", "4c", 0, 0, 0], ["Br", "16l", 0.145, 0.645, 0.3435]], "relaxed_in": "r²SCAN+rVV10", "starting_structure": "a calculated one from the Materials Project"}, "ground_state": {"method": "r²SCAN+rVV10", "program": "dft", "energy_above_hull_meV_per_atom": 0, "magnetic_order": "none"}, "notes_on_the_results": {"notes": ["The Born charges, as means over directions and each element's atoms, are 1.29 for Cs, 1.86 for Zn and −1.14 for Br. A line's dipole needn't follow from the mean Born charges, since their principal values run from −1.60 to −0.85 for Br."]}, "run_times": {"this_property": ["r²SCAN+rVV10 finite-difference Γ-point phonons with their ground state (18 atoms, 16 k-points): 51 s on 16 vCPUs (AMD EPYC).", "r²SCAN DFPT permittivity and Born charges with their ground state (18 atoms, 16 k-points, further k-points of its own for the field's response): 29 s on 16 vCPUs (AMD EPYC).", "Together these used 21 vCPU-minutes."]}}